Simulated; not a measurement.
{"formula": "CaBi2Ta2O9", "space_group": "Cmc2_1", "property": "point defect", "of": {"defect": "Mn on Ta's site"}, "method": {"name": "r²SCAN supercell at one k-point, searched from several starting structures in PBEsol, relaxed in VASP, given its energies by single points in our DFT code, corrected for its size, and set against HSE06's band edges", "program": "VASP 6.6.1 for the supercells' structures, with our DFT code for their energies, our DFT code for the band edges and the permittivity, and pydefect 0.10.1 for the correction", "known_error": "Twenty-nine levels of Ti to Cu, nearly all in tetrahedral semiconductors, were 0.2 eV from measured ones on average, but both in gaps of over 3.5 eV were 0.8 too high; formation energies were 0.5 eV off for Schottky and Frenkel pairs, nearly all in halides, and a like calculation of neutral oxygen vacancies was 0.8 eV off. All those tests but the oxygen vacancies' had VASP's energies for the supercells, and not our DFT code's. The cells weren't relaxed again in our DFT code, which would usually change the energies only slightly. A capture's relaxation and emission peak are more sensitive to that."}, "notes": ["Charges from +2 to −4 were calculated, in a supercell of 112 atoms whose images lie 11.0 Å apart. There, at one mean-value k-point, away from Γ, VASP relaxed 40 defect structures with PBEsol, and then, with r²SCAN, the best at each charge that the defect held. A relaxation stops, often at its first step in the second functional, once it is predicted to gain under 4 meV more in the first or 8 meV in the second, and that gain is counted. One that runs out of steps may have up to 50 meV left. The size correction (after Kumagai and Oba) uses a static permittivity of 55 to 68 by axis.", "The remaining notes are on the crystal's structure and ground state.", "With spin–orbit coupling a gap in r²SCAN is usually too narrow, so it needn't be nearer the real one than the gap without."], "caution": "Some of these results are doubtful; see the notes after them.", "structure": {"cell": {"a": 25.101, "b": 5.435, "c": 5.491}, "sites": [["Ca", "4a", 0, 0.2447, 0], ["Bi", "8b", 0.1989, 0.2213, 0.0418], ["Ta", "8b", 0.0815, 0.2525, 0.4659], ["O", "4a", 0, 0.3274, 0.4297], ["O", "8b", 0.0615, 0.0371, 0.7342], ["O", "8b", 0.0858, 0.4483, 0.1515], ["O", "8b", 0.1543, 0.1722, 0.4522], ["O", "8b", 0.251, 0.484, 0.2635]], "relaxed_in": "r²SCAN", "starting_structure": "a measured one from the Crystallography Open Database"}, "values": {"host_band_gap_eV": 4.25, "stable_charges": [1, 0, -1, -2, -3], "further_charges_may_be_stable": true, "transition_levels": [{"charges": "+1/0", "above_valence_band_eV": 0.71, "below_conduction_band_eV": 3.54}, {"charges": "0/-1", "above_valence_band_eV": 0.9, "below_conduction_band_eV": 3.35}, {"charges": "-1/-2", "above_valence_band_eV": 2.64, "below_conduction_band_eV": 1.61}, {"charges": "-2/-3", "above_valence_band_eV": 3.19, "below_conduction_band_eV": 1.07}], "formation_energy_with_fermi_level_at_valence_band_top_eV": {"+1": 0.98, "0": 1.7, "-1": 2.59, "-2": 5.23, "-3": 8.42}, "formation_energy_with_fermi_level_in_mid_gap_eV": 0.47, "growth_for_these_energies": {"favours_the_defect": "most", "chemical_potentials_from_elements_at_0_K_eV": {"Mn": -3.96, "Ta": -8.71}, "in_equilibrium_with": ["O₂ gas at 1000 K and 1 bar", "solid Bi₂O₃ from the Materials Project", "solid Bi₃Mn₃O₁₁ (structure by analogy)", "solid Ca₂Mn₃O₈ from the Materials Project"]}, "unpaired_electrons": {"+1": 1, "0": null, "-1": 3, "-2": 4, "-3": 5}, "capture_of_a_carrier": {"charge_before": -2, "captures": "hole", "zero_phonon_line_eV": 2.64, "relaxation_energy_eV": 1.06, "mean_phonon_energy_meV": 74, "huang_rhys_factor": 14.2, "classical_barrier_to_nonradiative_capture_eV": 0.59, "emission_peak_if_radiative_eV": 1.58, "emission_width_at_300_K_eV": 0.7}}, "ground_state": {"method": "r²SCAN", "program": "our DFT code", "energy_above_hull_meV_per_atom": 0, "magnetic_order": "none"}, "notes_on_the_results": {"notes": ["Aligned by the mean electrostatic potential, HSE06's valence-band top lies 0.54 eV below r²SCAN's, and its conduction-band bottom 0.28 eV above r²SCAN's, whose gap is 3.43 eV with the supercell's settings. These values leave out spin–orbit coupling, which narrows the ground state's gap by 0.15 eV. Unless it is said below, a deep level stays put while those edges move, so its depth changes by that edge's shift.", "The formation energies and levels are from single points in our DFT code with r²SCAN, at the same k-point, on the structures that VASP relaxed: the perfect cell's and the defect's at charges of +2, +1, 0, −1, −2, −3 and −4. The elements' energies are our DFT code's too, as the chemical potentials are. The structures, the spins, the orbitals that decide which states count and the relaxation that follows a capture are VASP's. So are r²SCAN's own gap and band edges above, and the energy by which the perfect crystal traps a carrier, which therefore compares only roughly with the energies here.", "At a charge of +2, it has 6 O at 1.66 to 2.18 Å, where Ta had 6 O at 1.88 to 2.10 Å. At a charge of +1, with one unpaired electron and 64% of the atoms' spin on one Mn, it has 6 O at 1.67 to 2.12 Å, where Ta had 6 O at 1.88 to 2.10 Å. At a charge of 0, with two unpaired electrons and 80% of the atoms' spin on one Mn, it has 6 O at 1.72 to 2.07 Å, where Ta had 6 O at 1.88 to 2.10 Å. At a charge of −1, with three unpaired electrons and 94% of the atoms' spin on one Mn, it has 6 O at 1.83 to 2.02 Å, where Ta had 6 O at 1.88 to 2.10 Å. At a charge of −2, with four unpaired electrons and 93% of the atoms' spin on one Mn, it has 6 O at 1.87 to 2.14 Å, where Ta had 6 O at 1.88 to 2.10 Å.", "At a charge of −2 the defect can capture a hole from the valence-band top, which frees 2.64 eV. The atoms then move, by 2.5 amu^½ Å in mass-weighted distance, and give 1.06 eV to phonons, so the emission peaks at 1.58 eV. Of that relaxation, 0.28 eV is the correction for the cell's size, mostly for the ions' polarisation beyond it. The motion and its forces are only those within the cell. By the forces that set off that motion, the phonons' mean energy is 74 meV, and so the Huang–Rhys factor is 14. That makes the band 0.66 eV wide at half its height in the cold, and 0.70 eV at 300 K. The two states' parabolas cross 0.59 eV up, which is the classical barrier to capture without light. Any error in HSE06's gap passes into these energies. Stiff modes rule the phonons' mean energy, so the Huang–Rhys factor is a lower bound. This isn't the light of a transition within Mn's own d or f shells, which wasn't calculated. The hole is taken from its band's edge, though by this method it first traps itself in this crystal, by 0.53 eV, which would lower the zero-phonon line by as much. In our tests in GaN, this method's emission peaks were 0.15 to 0.9 eV too low.", "Where Mn has a partly filled d or f shell, its levels are less sure, since r²SCAN misplaces such a shell. The spin isn't settled, since with four unpaired electrons the charge of 0 lies only about 0.07 eV higher than with two.", "At a charge of +2, but for the move of the valence-band top to HSE06's, holes are bound hardly more deeply than in the perfect crystal, if at all, and may lie on the host. So that charge isn't counted. Whether a charge more positive than +1 is stable isn't known, since that turns on an energy that this method can't give.", "These numbers aren't settled, and are only for information. With the Fermi level at the valence-band top, the formation energy came out at 0.66 eV at a charge of +2. Counted from the valence-band top, the runs put the level (+2/+1) at 0.33 eV.", "With the Fermi level at the valence-band top, the formation energy is 15.10 eV at a charge of −4. By these runs that charge is never stable, and in a larger cell the defect may not keep it.", "O₂ is taken as no richer than at 1000 K and 1 bar, and all else is at 0 K. With the Fermi level less than 1.66 eV below the conduction-band bottom its energy is below zero, so it would form until it had pushed the Fermi level back.", "By this method, the last hole at a charge of +1 is bound hardly more deeply, if at all, than one that traps itself in the perfect crystal, which gains 0.53 eV with its self-interaction avoided. So it may belong or pass to the host, and that charge may not be stable. The charge 0 is stable by only 0.09 eV, which is within this method's error, so it may not be stable at all. Its structure at a charge of −3 isn't described here, and may differ by bonds that are broken or made. Only the nearest neighbours are listed, so longer bonds may be left out. In such a compound of Bi and Ta, HSE06's gap may be too wide as well as too narrow, and the levels' depths err with it. The edges' error also passes into the formation energies of charged states, and of those with a shallow or localised carrier.", "The remaining notes are on the crystal's structure and ground state.", "Learned potentials relaxed some other structures of this formula and put them higher, and DFT didn't calculate them, so one may still be lower.", "Without spin–orbit coupling, a wide gap in r²SCAN of an oxide of Bi is typically within about 10% of the measured edge of absorption."]}, "run_times": {"this_property": ["Our DFT code, r²SCAN single point, 9 runs: from 22 s (28 atoms, 36 k-points) to 5.7 min (112 atoms, 1 k-point, spin-polarised) on 4 vCPUs, summing to 27 min.", "Our DFT code, HSE06 single point with band energies (28 atoms, 20 k-points, bands at 2 k-points): 2.3 min on 16 vCPUs (AMD EPYC).", "Our DFT code, r²SCAN single point with band energies (28 atoms, 72 k-points, bands at 4 k-points): 21 s on 16 vCPUs (AMD EPYC).", "Our DFT code, r²SCAN DFPT Γ-point phonons, permittivity and Born charges with their ground state (28 atoms, 36 k-points, further k-points of its own for the field's response): 5.5 min on 4 vCPUs (Intel Xeon 6975P-C).", "Our DFT code, r²SCAN DFPT Γ-point phonons with their ground state (28 atoms, 100 k-points): 2.7 min on 16 vCPUs (AMD EPYC).", "pydefect, finite-size charge corrections, 42 runs: 2 to 4 s each on 4 vCPUs, summing to 1.8 min.", "Its runs, timed or not, include those on the perfect crystal, and any on an element, but not those behind its hull of competing phases."]}}